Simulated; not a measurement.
{"formula": "CsLaSnBr6", "space_group": "P312", "property": "refractive index and optical absorption", "method": {"name": "r²SCAN+rVV10 by independent particles, moved to HSE06's gap, without excitons, local fields, phonons or spin–orbit coupling", "program": "dft", "known_error": "In our tests on 54 crystals with direct gaps over 1.2 eV, it missed the refractive index measured below the gap by 3% on average, while Abbe numbers were about a quarter too high, and absorption near the edge was often only half the measured."}, "notes": ["r²SCAN+rVV10 misplaces the f levels of La, so the transitions from or to them are unreliable.", "The onsets rest on HSE06's gap, which is too narrow in such halides, and leave out excitons, which lower a real edge and so take back part of that error. In our tests on five, that gap lay from 1.5 eV under the measured edge of absorption to 0.3 above it.", "Coordinates of k are in the reciprocal axes of the conventional cell.", "The remaining notes are on the crystal's structure and ground state.", "The gap of a halide in r²SCAN+rVV10 is typically 25 to 35% too narrow, by our tests.", "With spin–orbit coupling a gap in r²SCAN+rVV10 is usually too narrow, so it needn't be nearer the real one than the gap without."], "caution": "Some of these results are doubtful; see the notes after them.", "values": {"refractive_index_at_long_wavelengths": 1.85, "electronic_permittivity": 3.43, "refractive_index_at_589_nm": 1.92, "refractive_index_at_589_nm_by_polarisation": {"across c": 1.93, "along c": 1.88}, "birefringence_at_long_wavelengths": 0.036, "birefringence_at_589_nm": 0.048, "abbe_number": 19, "onset_of_direct_absorption_at_1_per_μm_eV": 4.11, "onset_above_band_gap_eV": 0.01, "onset_of_direct_absorption_at_10_per_μm_eV": 4.25, "direct_absorption_at_589_nm_per_μm": 0, "efficiency_of_an_ideal_solar_cell_0.5_μm_thick_by_direct_absorption_percent": 0.0}, "structure": {"cell": {"a": 7.765, "c": 7.274}, "sites": [["Cs", "1a", 0, 0, 0], ["La", "1d", "1/3", "2/3", 0.5], ["Sn", "1f", "2/3", "1/3", 0.5], ["Br", "6l", 0.0022, 0.3876, 0.2641]], "relaxed_in": "r²SCAN+rVV10", "starting_structure": "a calculated one from the Alexandria database"}, "ground_state": {"method": "r²SCAN+rVV10", "program": "dft", "energy_above_hull_meV_per_atom": 80, "magnetic_order": "none"}, "notes_on_the_results": {"notes": ["Every transition is moved up by 0.74 eV, which makes the least direct gap 4.10 eV, as in HSE06. That is also its band gap.", "The transition across r²SCAN+rVV10's least direct gap, at a point near k = (0.67, −0.33, 0.27), is weak: its Kane energy 2|p|²/m is 0.46 eV, as a mean over polarisations (0.68 across c and 0.00 along c). The first transition at that point whose mean Kane energy is 1 eV or more lies 0.39 eV higher.", "The polarisations' onsets lie close together: their spread, from where one reaches 1 per μm to where all do, is 0.07 eV.", "Up to 11 eV, the mean ε₂, smoothed by 0.1 eV, has peaks of 5.2 at 4.8 eV, 6.0 at 6.7 eV and 4.0 at 8.2 eV.", "Spin–orbit coupling, which is left out, narrows the least direct gap by 0.20 eV, and may move the onsets by as much."]}, "run_times": {"this_property": ["HSE06 single point with band energies (9 atoms, 3×3×3 k-mesh, bands at 4 k-points): 23 s on 16 vCPUs (Intel Xeon).", "r²SCAN+rVV10 single point with independent-particle optics (9 atoms, 4×4×4 k-mesh, 114 bands, k·p interpolation between the k-points): 40 s on 4 vCPUs (Intel Xeon).", "r²SCAN+rVV10 single point with independent-particle optics (9 atoms, 4×4×4 k-mesh, 1 k-point for the optics, 37 empty bands): 27 s on 4 vCPUs (Intel Xeon).", "Together these used 11 vCPU-minutes."]}}